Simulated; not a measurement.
{"defect": "a vacancy of O", "passivant": "2 F", "place": "0.6 Å into the amorphous SiO₂ from interface 1, monoclinic HfO₂(001) under amorphous SiO₂", "stack": "monoclinic HfO₂(001) on amorphous SiO₂", "series": ["the passivants of one O vacancy (at O266, a vacancy of O) in a stack of monoclinic HfO₂(001) on amorphous SiO₂, by the passivant", "2 F at the O vacancy of amorphous SiO₂ in a stack of monoclinic HfO₂(001) on amorphous SiO₂, by its depth at interface 1, monoclinic HfO₂(001) under amorphous SiO₂"], "model": "The clean cell has 267 atoms and is 11.5 × 11.6 Å in the plane. It repeats 13 Å of monoclinic HfO₂ and 14 Å of amorphous SiO₂, with no vacuum. The periodic stack has 13 Å of monoclinic HfO₂(001), at its own lattice, and 14 Å of amorphous SiO₂, with two abrupt interfaces and no hydrogen. The glass was melted and quenched between the crystal's faces, with springs to keep the crystal whole, on the learned potential NEP89, and then annealed on the learned potential PET-MAD, while a restraint kept the layers from polarising along the normal. This one was chosen from 8 that r²SCAN relaxed, by their energies, gaps, built-in fields and odd coordinations. r²SCAN aged it by keeping whichever of 377 local disturbances lowered it, and relaxed its atoms and its period. It is one model of many possible local structures.", "method": "Plane-wave PAW DFT in our DFT code, with waves that fade out about a cutoff of 510 eV and end at 561, the one k-point (¼, ¼, ¼) and 0.01 eV of Gaussian smearing. The meta-GGA r²SCAN and the screened hybrid HSE06 each relaxed all the atoms, at a fixed lattice. The learned potential PET-MAD, which knows no charge, relaxed 40 starts of the bare defect and 56 with the passivant, and proposed their forms. Rough neutral single points, and then the relaxed states' orbitals, suggested which charges could be stable with the Fermi level between about -0.5 and 6.9 eV on HSE06's scale below. No charge past ±4 was tried, nor past ±2 in a cell that differs from the clean one only by an O atom or an added H. r²SCAN relaxed the likeliest forms, and any that were built by rule, with the charge +2, +1, 0, −1 or −2 when bare and +4, +3, +2, +1, 0, −1, −2 or −3 with the passivant. In each charge that the bare defect or the passivated one held, it also relaxed any new form among the lowest two that another learned potential found from those forms and 32 or more distortions. For the bare and the passivated defect that search had two rounds, whose starts and forms are counted together, repeats included. The second had more and other distortions, and handed up to twice as many forms to r²SCAN. HSE06 relaxed the lowest of them, and further starts. Each charge's lowest state was then solved again with a free spin and a search for lower electronic states. A charge counts only if it stays at the defect, and its periodic images are removed by this study's own solution of Komsa and Pasquarello's model for layered dielectrics. The single points are only of the charges that HSE06 holds. So small a cell can't show a shallow level. A layer's band edges are calculated apart, in the same functional on a k-mesh, and lined up by the potential at its inner atoms. They are the bulk material's, and lack a thin layer's confinement, though a monolayer's are those of the lone sheet. A crystal's have r²SCAN's shift from spin–orbit coupling, which nothing else has, and a glass's lie in the tails of its bands. No energy has vibrations or temperature.", "known_errors": "Against 10 measured activation energies of H₂'s reaction with dangling bonds and of the H's loss, with zero-point terms, HSE06 was 0.35 eV off on average (16% of their size). That missed our marks, but beat predicting no change between like cases. The others' mean misses were: HISS 0.36 eV (17%), r²SCAN 0.39 eV (18%). At the Si and Ge of a channel, its barriers counted from H₂ in the gas were on average 0.33 eV too low (21%), and its energies to free an H atom 0.48 eV too high (18%). Some of the measured barriers count from H₂ dissolved in the oxide, which could move that first error by 0.1 eV (6%) either way. Those are all in Si, SiGe, SiC or SiO₂, and no other material's, passivant's or step's energy was checked. r²SCAN's anharmonic X–H stretches were on average 2.6% from 12 measured ones, some of them on free surfaces. That failed our check, as it did no better between like cases than predicting no change. Against 10 measured levels of dangling bonds at Si and SiC under SiO₂, HSE06 was 0.58 eV off on average (28% of the gap). That failed our check, as it did no better between like cases than predicting no change. On Si its +1/0 levels were on average 0.31 eV too low (28%), and its 0/−1 levels 0.13 eV too high (12%). On SiC those of a C adatom over a second-layer C, which may not be the measured centre, were 2.01 eV too high (62%). Against 46 measured levels of main-group defects in bulk crystals, placed in the middle of such stacks' channels, HSE06 gave a value for 43, and was 0.13 eV off on average (7% of the gap). That missed our marks, but beat predicting no change between like cases. Against 24 measured levels of transition metals placed likewise, HSE06 was 0.18 eV off on average (13% of the gap). That passed our check. Against 9 measured levels in insulators, which are less surely assigned, HSE06 gave a value for 7, and was 0.54 eV off on average (8% of the insulator's calculated gap), mostly too low. That missed our marks, but beat predicting no change between like cases. Against 36 measured valence offsets at insulators, HSE06 was 0.73 eV off on average (36% of their size), mostly too low. That missed our marks, but beat predicting no change between like cases. HSE06's isotropic hyperfine couplings were a median of 22% from 9 measured ones. That missed our marks, but beat predicting no change between like cases. This stack's HSE06 barrier for holes from monoclinic HfO₂ into amorphous SiO₂, as a mean over its interfaces, is 0.44 eV (43%) under the median of 2 laboratories' measurements. A 4×4 k-mesh moved r²SCAN's formation energies of seven defects by up to 0.03 eV (about 1%) in a stack on Si that is 12 Å wide, and a Si vacancy's by 0.18 eV (about 5%) in one of 11 Å. The search for forms had one round unless the method says two, and it can miss a lower one, above all in a glass. After one round, a harder search put some charge over 0.1 eV lower in r²SCAN in 18 of 70 random defects, by 0.55 eV on average (19% of those formation energies) and up to 1.3. After two, a third round did so in 8 of 50 others, by 0.47 eV on average (23% of those formation energies) and up to 1.0. A state with fewer than two unpaired electrons had our DFT code's light search for lower electronic states, and its standard one lowered none of 180 such states. In 139 defects, VASP's r²SCAN levels on the same structures differed by 0.02 eV on average (0.8% of the first layer's HSE06 gap). In 73 cases drawn at random, a wider search from another seed found a passivated form over 0.1 eV lower in r²SCAN for 21, by up to 3.44 eV (74% of its binding energy). In 69 cases, VASP's r²SCAN binding energy on the same structures differed by 0.03 eV on average (0.5%).", "notes": ["No binding energy is given at the valence edge in HSE06, HISS and r²SCAN. There the passivated cell alone has put two holes into a further bond between the stack's own O atoms, as the oxides of Hf and In can by themselves, so that gain would pass for the passivant's doing. The two cells' effects on the gap may differ for the same reason.", "The lone interstitial: In HSE06's charge −1 it brings the new bond Si167–F268. Charge +1 is lower in part of the gap, with holes in a new bond between two of the stack's anions beside the F.", "Bare: In charge −1 the atoms ended in different forms in HSE06 and r²SCAN, so part of their difference is one of structure.", "Bare: The defect may have further levels in its own layer's wider gap, since a charge whose orbital lies in the bands of monoclinic HfO₂ can't be kept on it here.", "Bare: At a level outside the gap of monoclinic HfO₂, one of the two charges would in time give its carrier to those bands. It stays at the defect here, since this thin cell's gap is wider or its own atoms hold it.", "With the passivant: In HSE06's charge +2 the stack's own anions have bonded to each other (O124–O255), which takes two holes. A level that makes such a bond may be the stack's own, and the search reaches it beside only some defects."], "conventions": "Edges, levels and orbitals count from each functional's own valence edge of monoclinic HfO₂, where that layer comes nearest to the bare defect, though a lone interstitial inside that layer counts from the edge at its own place. A built-in field makes that edge vary with depth, which moves any energy that changes the charge. A binding energy is what it takes to remove the passivant, and a reaction energy is negative where passivation gives energy off. An energy at an edge or at mid-gap has the Fermi level there in monoclinic HfO₂, and each defect in its lowest held charge. Atoms keep their numbers in the clean stack, added ones follow those, and z runs across the layers. Each near atom is at its periodic image nearest the defect, so a bond may cross the cell's edge. An IAO charge is an atom's charge in our DFT code's intrinsic atomic orbitals.", "band_edges_eV": {"HSE06": {"monoclinic HfO₂": {"valence": 0.0, "conduction": 5.68}, "amorphous SiO₂": {"valence": -0.54, "conduction": 6.93}}, "HISS": {"monoclinic HfO₂": {"valence": 0.0, "conduction": 6.51}, "amorphous SiO₂": {"valence": -0.62, "conduction": 7.92}}, "TASK": {"monoclinic HfO₂": {"valence": 0.0, "conduction": 5.51}, "amorphous SiO₂": {"valence": -0.47, "conduction": 8.03}}, "r²SCAN": {"monoclinic HfO₂": {"valence": 0.0, "conduction": 4.58}, "amorphous SiO₂": {"valence": -0.45, "conduction": 5.92}}, "G₀W₀ from HSE06, in the bulk crystal, on HSE06's scale, with no like correction to the defect's levels": {"known_error": "G₀W₀'s edges aren't shown to be better than the hybrids'. It has no vertex terms or vibrations, its gap of Si is 1.41 eV, or 26% over the 1.12 measured at room temperature, and a start from r²SCAN made seven crystals' gaps 6 to 15% narrower.", "monoclinic HfO₂": {"valence": -0.84, "conduction": 5.76}}}, "binding_energy_eV": {"against 2 free F atoms": {"with both in charge +2": {"HSE06": 4.68, "HISS": 4.71, "r²SCAN": 5.29}, "with both in charge +1": {"HSE06": 8.35, "HISS": 8.51, "r²SCAN": 9.15}, "with both in charge 0": {"HSE06": 10.89, "HISS": 11.26, "r²SCAN": 11.53}, "with both in charge −1": {"HSE06": 10.78, "HISS": 11.03, "r²SCAN": 11.46}, "with both in charge −2": {"HSE06": 11.77, "HISS": 12.22, "r²SCAN": 12.28}, "at mid-gap": {"HSE06": 8.32, "HISS": 8.2, "r²SCAN": 9.42}, "at the conduction edge": {"HSE06": 11.5, "HISS": 11.84, "r²SCAN": 11.63}}, "against 2 separate atoms of interstitial F, as found at one place 4.7 Å into the amorphous SiO₂": {"at mid-gap, with that as the fluoride ion": {"HSE06": 4.0, "r²SCAN": 4.03}, "at the conduction edge, with that as the fluoride ion": {"HSE06": 1.51, "r²SCAN": 1.66}}}, "reaction_energy_at_mid-gap_eV": {"exchanging atoms with F₂ molecules": {"HSE06": -6.76, "HISS": -6.91, "r²SCAN": -7.71}, "from 2 HF, giving off H₂": {"HSE06": -0.95, "HISS": -0.82, "r²SCAN": -2.08}}, "effect on the gap of monoclinic HfO₂": {"bare, it has a deep level in the gap; with the passivant, it has a deep level in the gap": ["HSE06", "HISS", "TASK", "r²SCAN"]}, "lowest_held_charges_as_the_Fermi_level_rises_through_that_gap": {"bare": {"HSE06": ["+2", "0", "−1"], "HISS": ["+2", "0", "−1"], "TASK": ["+2", "0", "−1"], "r²SCAN": ["+2", "0"]}, "passivated": {"HSE06": ["+2", "0", "−2"], "HISS": ["+2", "0", "−2"], "TASK": ["+2", "0", "−2"], "r²SCAN": ["+2", "+1", "0", "−2"]}}, "charge_transition_levels_eV": {"bare": {"+2/+1, which are never the lowest together in HSE06": {"HSE06": 4.87, "HISS": 5.56, "TASK": 4.56, "r²SCAN": 4.06}, "+2/0": {"HSE06": 4.13, "HISS": 4.78, "TASK": 3.74, "r²SCAN": 3.35}, "+1/0, which are never the lowest together in HSE06": {"HSE06": 3.39, "HISS": 4.01, "TASK": 2.92, "r²SCAN": 2.63}, "0/−1": {"HSE06": 5.54, "HISS": 6.17, "TASK": 4.99, "r²SCAN": 4.74}, "−1/−2": {"HSE06": 5.95, "HISS": 6.9, "TASK": 5.88, "r²SCAN": 5.08}}, "passivated": {"+2/+1, which are never the lowest together in HSE06": {"HSE06": 1.2, "HISS": 1.76, "TASK": 0.36, "r²SCAN": 0.2}, "+2/0": {"HSE06": 1.02, "HISS": 1.51, "TASK": 0.34, "r²SCAN": 0.22}, "+1/0, which are never the lowest together in HSE06": {"HSE06": 0.85, "HISS": 1.26, "TASK": 0.32, "r²SCAN": 0.25}, "0/−1, which are never the lowest together in HSE06": {"HSE06": 5.65, "HISS": 6.4, "TASK": 5.33, "r²SCAN": 4.81}, "0/−2": {"HSE06": 5.3, "HISS": 6.05, "TASK": 4.91, "r²SCAN": 4.53}, "−1/−2, which are never the lowest together in HSE06": {"HSE06": 4.96, "HISS": 5.7, "TASK": 4.5, "r²SCAN": 4.26}}}, "agreement_of_the_functionals": {"spread_of_the_binding_energy_at_mid-gap": "1.22 eV, or 15% of HSE06's binding energy", "all_give_the_reaction_with_the_elements_one_sign": true}, "bare_at_mid-gap_in_HSE06": [{"charge": "+2", "net_spin_moment_mu_B": 0, "atoms": [{"atom": "Si166", "bonds_angstrom": {"O265": 1.613, "O260": 1.622, "O245": 1.633, "O138": 1.652}, "bond_angles_degrees": [94.6, 99.0, 101.4, 109.1, 119.2, 129.1], "iao_charge": 1.76, "iao_charge_in_the_clean_stack": 1.76}, {"atom": "Hf50", "bonds_angstrom": {"O130": 1.987, "O111": 2.028, "O104": 2.117, "O135": 2.12, "O133": 2.19, "O255": 2.238}, "iao_charge": 1.63, "iao_charge_in_the_clean_stack": 1.61}], "distances_across_the_defect_angstrom": {"Si166–Hf50": 4.31}, "new_bonds_angstrom": {"Si166–O245": 1.63}, "largest_move_of_a_host_atom_angstrom": {"within 5 Å": 1.0, "beyond": 0.42}, "localised_orbitals": [{"eV": 5.43, "spin": "both", "filling": 0.0, "share_on_the_near_atoms": 0.51, "largest_shares": {"Hf50": 0.24, "Hf43": 0.12, "Hf41": 0.05}}], "included_correction_for_periodic_images_eV": 0.28}], "passivated_in_HSE06": [{"charge": "+2", "net_spin_moment_mu_B": 0, "atoms": [{"atom": "F268", "bonds_angstrom": {"Hf50": 2.053, "Hf45": 2.352, "Hf31": 2.627}, "bond_angles_degrees": [84.1, 134.2, 136.4], "iao_charge": -0.5}, {"atom": "F269", "bonds_angstrom": {"Si166": 1.869, "Hf50": 2.132}, "bond_angles_degrees": [142.2], "iao_charge": -0.5}, {"atom": "Si166", "bonds_angstrom": {"O265": 1.631, "O260": 1.633, "O138": 1.674, "O245": 1.808, "F269": 1.869}, "iao_charge": 1.76, "iao_charge_in_the_clean_stack": 1.76}, {"atom": "Hf50", "bonds_angstrom": {"O130": 2.023, "F268": 2.053, "O111": 2.129, "F269": 2.132, "O104": 2.154, "O135": 2.194, "O133": 2.228}, "iao_charge": 1.69, "iao_charge_in_the_clean_stack": 1.61}, {"atom": "O255", "bonds_angstrom": {"O124": 1.437, "Si157": 1.717, "Hf45": 2.15}, "bond_angles_degrees": [72.8, 117.3, 169.7], "iao_charge": -0.42, "iao_charge_in_the_clean_stack": -0.87}], "distances_across_the_defect_angstrom": {"Si166–Hf50": 3.79}, "new_bonds_angstrom": {"Hf31–F268": 2.63, "Hf45–F268": 2.35, "Hf50–F268": 2.05, "Hf50–F269": 2.13, "O124–O255": 1.44, "Si166–O245": 1.81, "Si166–F269": 1.87}, "broken_bonds_angstrom": {"Hf50–O255": 3.18}, "largest_move_of_a_host_atom_angstrom": {"within 5 Å": 0.8, "beyond": 0.42}, "localised_orbitals": [{"eV": 4.93, "spin": "both", "filling": 0.0, "share_on_the_near_atoms": 0.67, "largest_shares": {"O124": 0.29, "O255": 0.27, "Hf49": 0.12}}], "included_correction_for_periodic_images_eV": 0.26}, {"charge": "+1", "net_spin_moment_mu_B": 1, "atoms": [{"atom": "F268", "bonds_angstrom": {"Hf50": 2.067, "Hf45": 2.372, "Hf31": 2.51}, "bond_angles_degrees": [87.0, 124.8, 140.4], "iao_charge": -0.5}, {"atom": "F269", "bonds_angstrom": {"Si166": 1.875, "Hf50": 2.111}, "bond_angles_degrees": [142.6], "iao_charge": -0.49}, {"atom": "Si166", "bonds_angstrom": {"O265": 1.634, "O260": 1.643, "O138": 1.673, "O245": 1.783, "F269": 1.875}, "iao_charge": 1.76, "iao_charge_in_the_clean_stack": 1.76}, {"atom": "Hf50", "bonds_angstrom": {"O130": 2.051, "F268": 2.067, "F269": 2.111, "O111": 2.114, "O104": 2.175, "O135": 2.216, "O133": 2.233}, "iao_charge": 1.7, "iao_charge_in_the_clean_stack": 1.61}, {"atom": "O124", "bonds_angstrom": {"Hf49": 2.135, "Hf45": 2.157, "Hf39": 2.216}, "bond_angles_degrees": [103.6, 108.5, 146.9], "iao_charge": -0.56, "iao_charge_in_the_clean_stack": -0.77}, {"atom": "O255", "bonds_angstrom": {"Si157": 1.622, "Hf45": 2.064}, "bond_angles_degrees": [170.9], "iao_charge": -0.7, "iao_charge_in_the_clean_stack": -0.87}], "distances_across_the_defect_angstrom": {"Si166–Hf50": 3.78}, "new_bonds_angstrom": {"Hf31–F268": 2.51, "Hf45–F268": 2.37, "Hf50–F268": 2.07, "Hf50–F269": 2.11, "Si166–O245": 1.78, "Si166–F269": 1.87}, "broken_bonds_angstrom": {"Hf50–O255": 2.94}, "largest_move_of_a_host_atom_angstrom": {"within 5 Å": 0.63, "beyond": 0.31}, "hirshfeld_spins": {"O124": 0.53, "O255": 0.36}, "hyperfine_couplings_MHz": [{"atom": "O124", "isotope": "O-17", "isotropic": -66.1, "principal_values": [-253.6, 27.3, 27.9]}, {"atom": "O255", "isotope": "O-17", "isotropic": -73.6, "principal_values": [-206.8, -7.5, -6.4]}, {"atom": "F269", "isotope": "F-19", "isotropic": 7.5, "principal_values": [-2.0, -1.9, 26.5]}, {"atom": "O81", "isotope": "O-17", "isotropic": -9.8, "principal_values": [-21.3, -4.2, -3.9]}], "localised_orbitals": [{"eV": 2.34, "spin": "down", "filling": 0.0, "share_on_the_near_atoms": 0.39, "largest_shares": {"O124": 0.48, "O255": 0.34}}], "included_correction_for_periodic_images_eV": 0.07}, {"charge": "0", "net_spin_moment_mu_B": 0, "atoms": [{"atom": "F268", "bonds_angstrom": {"Hf50": 2.096, "Hf45": 2.34, "Hf31": 2.384}, "bond_angles_degrees": [90.6, 112.4, 144.9], "iao_charge": -0.49}, {"atom": "F269", "bonds_angstrom": {"Si166": 1.86, "Hf50": 2.108}, "bond_angles_degrees": [139.9], "iao_charge": -0.49}, {"atom": "Si166", "bonds_angstrom": {"O265": 1.642, "O260": 1.657, "O138": 1.675, "O245": 1.764, "F269": 1.86}, "iao_charge": 1.76, "iao_charge_in_the_clean_stack": 1.76}, {"atom": "Hf50", "bonds_angstrom": {"O130": 2.089, "F268": 2.096, "F269": 2.108, "O111": 2.125, "O135": 2.255, "O104": 2.265, "O133": 2.293, "O255": 2.34}, "iao_charge": 1.7, "iao_charge_in_the_clean_stack": 1.61}], "distances_across_the_defect_angstrom": {"Si166–Hf50": 3.73}, "new_bonds_angstrom": {"Hf31–F268": 2.38, "Hf45–F268": 2.34, "Hf50–F268": 2.1, "Hf50–F269": 2.11, "Si166–O245": 1.76, "Si166–F269": 1.86}, "largest_move_of_a_host_atom_angstrom": {"within 5 Å": 0.65, "beyond": 0.31}, "included_correction_for_periodic_images_eV": 0.0, "near_atoms_angstrom": {"F269": [-0.06, -0.26, 0.84], "Hf50": [1.21, -0.5, -0.83], "F268": [-0.27, 0.7, -1.7], "O255": [1.23, 1.71, -0.05], "Si166": [-1.6, 0.66, 1.34], "O130": [-0.42, -1.69, -1.37], "O138": [-1.29, 1.98, 0.36], "O265": [-2.46, -0.17, 0.22], "O133": [2.98, 0.12, 0.49], "O260": [-1.19, 0.08, 2.84], "Si157": [2.55, 1.65, 0.86], "Hf41": [-2.45, -1.62, -1.18], "Hf45": [-0.03, 2.96, -1.16], "O135": [2.28, -2.28, 0.04], "O111": [2.56, 0.47, -2.15], "O104": [1.79, -1.93, -2.49], "O105": [-2.75, 0.21, -2.39], "Hf47": [-3.17, 1.8, -0.71], "O245": [-3.07, 1.47, 1.88], "O117": [-1.99, 2.72, -2.13], "O98": [0.32, 2.35, -3.25], "Hf31": [-1.35, 1.29, -3.75], "O83": [-0.44, -0.5, -4.13]}}, {"charge": "−1", "net_spin_moment_mu_B": 1, "atoms": [{"atom": "F268", "bonds_angstrom": {"Hf50": 2.153, "Hf45": 2.311, "Hf31": 2.36}, "bond_angles_degrees": [91.1, 112.4, 144.4], "iao_charge": -0.5}, {"atom": "F269", "bonds_angstrom": {"Si166": 1.808, "Hf50": 2.179}, "bond_angles_degrees": [141.5], "iao_charge": -0.5}, {"atom": "Si166", "bonds_angstrom": {"O265": 1.641, "O260": 1.669, "O138": 1.67, "O245": 1.787, "F269": 1.808}, "iao_charge": 1.76, "iao_charge_in_the_clean_stack": 1.76}, {"atom": "Hf50", "bonds_angstrom": {"O111": 2.113, "O130": 2.143, "F268": 2.153, "F269": 2.179, "O133": 2.233, "O104": 2.249, "O135": 2.286, "O255": 2.416}, "iao_charge": 1.58, "iao_charge_in_the_clean_stack": 1.61}, {"atom": "Hf43", "bonds_angstrom": {"O93": 2.08, "O129": 2.126, "O111": 2.192, "O253": 2.279, "O133": 2.281, "O108": 2.352, "O141": 2.361}, "iao_charge": 1.4, "iao_charge_in_the_clean_stack": 1.63}], "distances_across_the_defect_angstrom": {"Si166–Hf50": 3.77}, "new_bonds_angstrom": {"Hf31–F268": 2.36, "Hf45–F268": 2.31, "Hf50–F268": 2.15, "Hf50–F269": 2.18, "Si166–O245": 1.79, "Si166–F269": 1.81}, "largest_move_of_a_host_atom_angstrom": {"within 5 Å": 0.65, "beyond": 0.32}, "hirshfeld_spins": {"Hf43": 0.42, "Hf50": 0.21}, "hyperfine_couplings_MHz": [{"atom": "Hf43", "isotope": "Hf-177", "isotropic": -46.9, "principal_values": [-60.8, -50.9, -28.9]}, {"atom": "Hf50", "isotope": "Hf-177", "isotropic": -34.1, "principal_values": [-43.0, -35.4, -23.7]}, {"atom": "F268", "isotope": "F-19", "isotropic": 13.2, "principal_values": [6.7, 8.6, 24.2]}, {"atom": "O111", "isotope": "O-17", "isotropic": -1.5, "principal_values": [-14.4, 3.8, 6.1]}], "localised_orbitals": [{"eV": 5.01, "spin": "up", "filling": 1.0, "share_on_the_near_atoms": 0.36, "largest_shares": {"Hf43": 0.34, "Hf50": 0.16, "O111": 0.09, "O253": 0.05}}], "included_correction_for_periodic_images_eV": 0.0}, {"charge": "−2", "net_spin_moment_mu_B": 0, "atoms": [{"atom": "F268", "bonds_angstrom": {"Hf50": 2.097, "Hf45": 2.304, "Hf31": 2.326}, "bond_angles_degrees": [92.5, 111.0, 149.4], "iao_charge": -0.47}, {"atom": "F269", "bonds_angstrom": {"Si157": 1.634}, "iao_charge": -0.57}, {"atom": "Si166", "bonds_angstrom": {"O265": 1.681, "O260": 1.682, "O138": 1.726, "Hf50": 2.777}, "bond_angles_degrees": [89.9, 102.9, 106.7, 107.5, 115.0, 128.2], "iao_charge": 1.09, "iao_charge_in_the_clean_stack": 1.76}, {"atom": "Hf50", "bonds_angstrom": {"F268": 2.097, "O130": 2.102, "O135": 2.226, "O111": 2.233, "O255": 2.247, "O133": 2.261, "O104": 2.356, "Si166": 2.777}, "iao_charge": 1.46, "iao_charge_in_the_clean_stack": 1.61}], "distances_across_the_defect_angstrom": {"Si166–Hf50": 2.78}, "new_bonds_angstrom": {"Hf31–F268": 2.33, "Hf45–F268": 2.3, "Hf50–F268": 2.1, "O133–Si171": 1.8, "Si157–F269": 1.63}, "largest_move_of_a_host_atom_angstrom": {"within 5 Å": 0.68, "beyond": 0.39}, "localised_orbitals": [{"eV": 2.98, "spin": "both", "filling": 1.0, "share_on_the_near_atoms": 0.93, "largest_shares": {"Si166": 0.42, "Hf50": 0.17, "O255": 0.08, "O265": 0.07}}], "included_correction_for_periodic_images_eV": 0.21}], "higher_forms_with_the_passivant": {"charge +2": {"HSE06": [{"eV_higher": 0.03, "net_spin_moment_mu_B": 0, "new_bonds_angstrom": {"Hf45–F268": 2.28, "Hf50–F268": 2.03, "Hf50–F269": 2.21, "O124–O255": 1.43, "Si166–F269": 1.67}, "broken_bonds_angstrom": {"Hf50–O255": 3.41}}]}, "charge +1": {"r²SCAN": [{"eV_higher": 0.04, "net_spin_moment_mu_B": 1, "new_bonds_angstrom": {"Hf31–F268": 2.44, "Hf45–F268": 2.35, "Hf50–F268": 2.12, "Hf50–F269": 2.16, "Si166–O245": 1.84, "Si166–F269": 1.78}}, {"eV_higher": 0.09, "net_spin_moment_mu_B": 1, "new_bonds_angstrom": {"Hf31–F268": 2.66, "Hf45–F268": 2.33, "Hf50–F268": 2.06, "Hf50–F269": 2.18, "Si166–F269": 1.68}, "broken_bonds_angstrom": {"Hf50–O255": 3.15}}, {"eV_higher": 0.21, "net_spin_moment_mu_B": 1, "new_bonds_angstrom": {"Hf31–F268": 2.35, "Hf45–F268": 2.38, "Hf50–F268": 2.17, "Hf50–F269": 2.09, "Si166–O245": 1.77, "Si166–F269": 1.87}}]}, "charge 0": {"HSE06": [{"eV_higher": 0.19, "net_spin_moment_mu_B": 0, "new_bonds_angstrom": {"Hf31–F268": 2.4, "Hf45–F268": 2.34, "Hf50–F268": 2.1, "Hf50–F269": 2.16, "Si166–F269": 1.68}}], "r²SCAN": [{"eV_higher": 0.15, "net_spin_moment_mu_B": 0, "new_bonds_angstrom": {"Hf31–F268": 2.4, "Hf45–F268": 2.34, "Hf50–F268": 2.11, "Hf50–F269": 2.16, "Si166–F269": 1.68}}, {"eV_higher": 0.78, "net_spin_moment_mu_B": 0, "new_bonds_angstrom": {"Hf31–O130": 2.4, "Hf41–F268": 2.11, "Hf50–F268": 2.39, "Hf50–F269": 2.13, "Si166–O245": 1.75, "Si166–F269": 1.85}, "broken_bonds_angstrom": {"Hf40–O130": 2.83, "Hf41–O227": 3.42}}]}, "charge −1": {"HSE06": [{"eV_higher": 0.08, "net_spin_moment_mu_B": 1, "new_bonds_angstrom": {"Hf31–F268": 2.55, "Hf45–F268": 2.29, "Hf50–F268": 2.12, "Hf50–F269": 2.19, "Si166–F269": 1.66}, "broken_bonds_angstrom": {"Hf50–O255": 2.97}}], "r²SCAN": [{"eV_higher": 0.03, "net_spin_moment_mu_B": 1, "new_bonds_angstrom": {"Hf31–F268": 2.53, "Hf45–F268": 2.29, "Hf50–F268": 2.14, "Hf50–F269": 2.18, "Si166–F269": 1.66}, "broken_bonds_angstrom": {"Hf50–O255": 2.95}}, {"eV_higher": 1.03, "net_spin_moment_mu_B": 1, "new_bonds_angstrom": {"Hf31–F268": 2.37, "Hf45–F268": 2.29, "Hf50–F268": 2.12, "O133–Si171": 1.83, "Si157–F269": 1.63}}]}, "charge −2": {"r²SCAN": [{"eV_higher": 0.28, "net_spin_moment_mu_B": 0, "new_bonds_angstrom": {"Hf31–F268": 2.37, "Hf45–F268": 2.26, "Hf50–F268": 2.22, "Hf50–F269": 1.96}, "broken_bonds_angstrom": {"Hf50–O104": 2.98}}, {"eV_higher": 0.67, "net_spin_moment_mu_B": 0, "new_bonds_angstrom": {"Hf31–F268": 2.52, "Hf45–F268": 2.27, "Hf50–F268": 2.19, "Hf50–F269": 2.22, "Si166–F269": 1.65}, "broken_bonds_angstrom": {"Hf50–O255": 3.06}}]}}, "charges_tried_and_not_held_with_the_passivant": {"r²SCAN": {"+4": "a hole lay in the stack's own filled states, wholly or in part", "+3": "a hole lay in the stack's own filled states, wholly or in part", "−3": "an electron lay in the stack's own empty states, wholly or in part"}}, "run_times": ["r²SCAN relaxation in our DFT code, 58 runs (266 to 268 atoms): 128 to 2,858 s each on 16 vCPUs (AMD EPYC, AMD EPYC 9755, AMD EPYC 9R45, Intel Xeon, Intel Xeon 6975P-C).", "search of the defect's forms with the learned potential PET-MAD, 6 runs (266 to 268 atoms): 242 to 581 s each on 16 vCPUs (AMD EPYC, Intel Xeon).", "r²SCAN single point with a search for lower states in our DFT code, 9 runs (266 to 268 atoms): 174 to 846 s each on 32 vCPUs (AMD EPYC, Intel Xeon).", "r²SCAN rough single points on the proposed forms in our DFT code, 18 runs (266 to 268 atoms): 48 to 587 s each on 16 vCPUs (AMD EPYC, AMD EPYC 9755, Intel Xeon, Intel Xeon 6975P-C, Intel Xeon Platinum 8488C).", "relaxations with a learned potential, and not DFT, 26 runs (266 to 268 atoms): 4 to 19 s each on one shared H100.", "HSE06 relaxation in our DFT code, 10 runs (266 to 268 atoms): 391 to 1,866 s each on 32 vCPUs (AMD EPYC, Intel Xeon).", "HSE06 single point with a search for lower states in our DFT code (267 atoms): 61 s on one H200.", "HSE06 single point with a search for lower states in our DFT code, 5 runs (266 atoms): 1,911 to 4,863 s each on 32 vCPUs (AMD EPYC, AMD EPYC 9755, Intel Xeon).", "HISS single point with a search for lower states in our DFT code, 5 runs (266 atoms): 1,480 to 3,909 s each on 32 vCPUs (AMD EPYC, AMD EPYC 9755, Intel Xeon).", "HISS single point with a search for lower states in our DFT code (267 atoms): 89 s on one H200.", "TASK single point with a search for lower states in our DFT code, 5 runs (266 atoms): 205 to 548 s each on 32 vCPUs (AMD EPYC, AMD EPYC 9755, Intel Xeon).", "TASK single point with a search for lower states in our DFT code (267 atoms): 20 s on one H200.", "r²SCAN relaxation in our DFT code, 41 runs (267 to 268 atoms): 14 to 67 s each on one H100.", "r²SCAN single point with a search for lower states in our DFT code, 6 runs (268 atoms): 18 to 38 s each on one H100.", "HSE06 relaxation in our DFT code, 12 runs (268 atoms): 23 to 131 s each on one H100.", "HSE06 single point with a search for lower states in our DFT code, 8 runs (268 atoms): 61 to 84 s each on one H100.", "HISS single point with a search for lower states in our DFT code, 5 runs (268 atoms): 77 to 129 s each on one H100.", "TASK single point with a search for lower states in our DFT code, 5 runs (268 atoms): 19 to 24 s each on one H100."]}